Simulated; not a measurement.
{"step": "AlCl2I* → AlCl2* + I*", "face": "NiAl(100)", "about": "Part of a network of reactions for the thermal atomic layer deposition of NiAl on itself. The slab was cut from the crystal at rev-vdW-DF2's lattice (a = 2.881 Å), and is 8.6 Å thick, with its lowest 57% of atoms held and Al outermost. In rev-vdW-DF2 its surface energy is 26% above that of the lowest face that was tried, (110), at chemical potentials midway between those of the film's equilibria with its two neighbouring solids. In rev-vdW-DF2's tests of this slab with Cl, CO and an adatom, a finer k-mesh than the energies' moved an energy of adsorption by up to 0.02 eV (1.4%), a wider cell (where the site was the same) by 0.007 eV (0.4%), and more held layers by 0.03 eV (1.9%), where the percentages are of those energies' mean size.", "method": "Plane-wave PAW DFT in our DFT code. rev-vdW-DF2 made the structures and vibrations, from starts that learned potentials proposed, and r²SCAN+rVV10, optB88-vdW and RPBE are single points on those structures. optB88-vdW is close kin to rev-vdW-DF2, so their agreement shows little, and RPBE has no dispersion, so it binds large fragments too weakly. A star marks what is adsorbed. Each fragment is alone in its cell on a clean face, where a film that grows is crowded and rough. Energies are electronic, with no zero-point energy unless they say so. The slab is Al48Ni36, with its lowest 48 atoms held, in a cell of 1.00 nm² by 25 Å, with a dipole correction. Its k-mesh is 2×2 shifted for structures and 3×3 shifted for energies, which are extrapolated from a Gaussian smearing of 0.2 eV. Each energy had a search for lower electronic states. rev-vdW-DF2's also tested for a magnet, and the other methods have spin only where it found one. Wavenumbers are with the slab held still, so by the reduced mass the stretch of a bond to one of its atoms is too low, by up to about half where that atom is much the lighter. Reactants and products are each at their lowest found, and apart, from runs that aren't among those timed here. Free molecules and solids were relaxed in rev-vdW-DF2 too, in cells and meshes of their own, and each method has one cutoff for them and the slab. Atoms count as bonded within 1.22 times the sum of their covalent radii plus 0.1 Å, and hollows of different stacking aren't told apart.", "search": "The learned potential PET-MAD began 18 scans and 40 guesses with the bonds half made, and refined the lowest, which it also tried at 24 other places. Another learned potential climbed from 32 copies of the lowest tops. DFT tried 3 of the lowest paths, and a lower one may exist. Moves between sites and conformers are taken to be faster than the step. One calculator jumped between all these structures, which is the likely cause of any warning on its trajectory's energy.", "known_errors": ["Against 15 barriers of small molecules on Ru, Rh, Ir and NiAl, derived from measurements (three are those of functionals that match molecular beams, one of them RPBE), the mean absolute error was 0.41 eV (46% of the mean size) in rev-vdW-DF2, 0.50 (55%) in r²SCAN+rVV10, 0.35 (39%) in optB88-vdW and 0.16 (18%) in RPBE. On average rev-vdW-DF2 put the 7 from the gas 0.56 eV (77%) too low, the 5 splittings on the surface 0.29 eV (31%) too low and the 3 recombinations 0.28 eV (22%) too high. In rev-vdW-DF2, 29 differences between them of over 0.2 eV (0.87 on average) were 58% off, and 86% had the right sign. So rev-vdW-DF2 missed our pass mark (0.2 eV and 25%, with differences under 50% off and 85% right in sign). RPBE met it. Trends between faces are barely tested. No measured case had a halogen, a precursor or a large ligand, or was on Mo or a silicide.", "In all 26 whole reactions that were checked against tabulated enthalpies (of metal halides, carbonyls and RuO₄), all four methods put the way from the gaseous precursor to the film too far uphill, by a mean 1.6 to 1.9 eV a molecule (47% to 57% of the mean size). Their spread doesn't show this error, and how it's shared among the steps is unknown.", "A random 162 steps were searched again on PET-MAD alone, about three times as hard and from another seed. In rev-vdW-DF2 its top was over 0.1 eV lower (about 14% of a typical barrier) in 24, and that much higher in 11. Only 10 of the lower ones were converged saddles that lead to the products, and those were at most 0.5 eV lower.", "As a test of the program alone, VASP made r²SCAN+rVV10 single points on the same structures for 1099 steps of smaller fragments without spin. Its barriers differed from our DFT code's by a mean 0.004 eV (0.6% of their mean size), and by at most 0.03."], "outcome": "The top is a saddle that was converged on DFT's forces, with a negative curvature along its mode. DFT relaxations from its two sides gave the structures before and after it. Those could stop at 0.05 eV/Å, so either may be a shelf and no true minimum.", "top_above_the_reactants_eV": {"rev-vdW-DF2": 0.17, "r²SCAN+rVV10": 0.22, "optB88-vdW": 0.17, "RPBE": 0.18, "range": "0.05 eV, 27% of their mean size (0.05 eV without RPBE)"}, "top_above_the_free_molecule_eV": {"rev-vdW-DF2": -2.73, "r²SCAN+rVV10": -2.85, "optB88-vdW": -2.8, "RPBE": -1.8, "range": "1.05 eV, 41% of their mean size (0.12 eV without RPBE)", "signs": "agree"}, "reaction_energy_eV": {"rev-vdW-DF2": -0.13, "r²SCAN+rVV10": -0.13, "optB88-vdW": -0.1, "RPBE": -0.19, "range": "0.09 eV, 65% of their mean size (0.03 eV without RPBE)", "signs": "agree"}, "rates": {"about": "By transition-state theory, at kT/h over the highest in free energy of the top and the two sides, with no tunnelling, diffusion or count of equivalent paths. Where two fragments meet, a constant is per site, and is to be multiplied by both coverages. The adsorbate's atoms vibrate harmonically on a rigid slab, with imaginary modes and those under 50 cm⁻¹ raised to that, which understates the entropy of what is loosely bound.", "°C": [200, 300, 400], "forward": {"rev-vdW-DF2_zero_point_change_to_the_top_eV": -0.01, "rev-vdW-DF2_prefactor_over_the_top_at_300_°C_per_s": "5.1e+12", "log10_rate_constant_per_s": {"rev-vdW-DF2": [11.0, 11.3, 11.5], "r²SCAN+rVV10": [10.5, 10.9, 11.2], "optB88-vdW": [11.0, 11.3, 11.5], "RPBE": [10.9, 11.3, 11.5], "range": [0.5, 0.4, 0.3], "range_without_RPBE": [0.5, 0.4, 0.3]}}, "backward": {"rev-vdW-DF2_zero_point_change_to_the_top_eV": 0.0, "rev-vdW-DF2_prefactor_over_the_top_at_300_°C_per_s": "2.6e+12", "log10_rate_constant_per_s": {"rev-vdW-DF2": [9.2, 9.8, 10.2], "r²SCAN+rVV10": [8.7, 9.3, 9.8], "optB88-vdW": [9.6, 10.1, 10.4], "RPBE": [8.6, 9.2, 9.7], "range": [1.0, 0.9, 0.7], "range_without_RPBE": [0.9, 0.8, 0.6]}}, "from_the_gas": {"about": "Of an ideal gas that is trapped at every collision, and then either leaves or takes this step, on 15 sites a nm².", "collisions_per_site_and_s_at_10_Pa": [5400.0, 4900.0, 4500.0], "log10_chance_per_collision": {"rev-vdW-DF2": [0.0, 0.0, 0.0], "r²SCAN+rVV10": [0.0, 0.0, 0.0], "optB88-vdW": [0.0, 0.0, 0.0], "RPBE": [0.0, 0.0, 0.0], "range": [0.0, 0.0, 0.0], "range_without_RPBE": [0.0, 0.0, 0.0]}}}, "in_rev-vdW-DF2": {"apart": {"AlCl2I*": "Al to 1 Al; Cl to 1 Al; I to 1 Al", "AlCl2*": "Al to 2 Al; Cl to 1 Al", "I*": "I to 2 Al"}, "along_the_path": {"before": {"eV_against_the_top_on_the_structures_mesh": -0.18, "parting_Al1–I4_Å": 2.77, "bonded": "Al to 1 Al; Cl to 1 Al; I to 1 Al"}, "top": {"eV_against_the_top_on_the_structures_mesh": 0.0, "parting_Al1–I4_Å": 3.48, "bonded": "Al to 1 Al; Cl to 1 Al; I to 1 Al"}, "after": {"eV_against_the_top_on_the_structures_mesh": -0.24, "parting_Al1–I4_Å": 5.62, "bonded": "Al to 2 Al; Cl to 1 Al; I to 2 Al"}}, "at_the_top": {"bonds_to_the_slab_Å": {"Al1–Al(s)": [2.51], "Cl3–Al(s)": [2.35], "I4–Al(s)": [2.62]}, "own_bonds_Å": {"Al1–Cl2": 2.11, "Al1–Cl3": 2.35}, "bader_charge_e": -1.47, "bader_charges_e": {"Al1": 0.93, "Cl2": -0.81, "Cl3": -0.89, "I4": -0.7}, "work_function_eV": {"clean": 4.22, "with_it": 4.95}, "largest_move_of_a_slab_atom_Å": 0.11, "wavenumbers_cm-1": "93i 22 33 47 55 87 103 121 176 196 302 532", "structure_Å": "Al1 0.00 0.00 2.32; Cl2 0.78 0.20 4.28; Cl3 -2.16 0.92 2.36; I4 -1.59 -3.08 2.68; Al(s) 0.15 -0.83 -0.04; Al(s) -2.31 0.77 0.02; Al(s) -1.52 -3.17 0.07"}}, "notes": ["No barrier was sought between the gas and its adsorbed state."], "run_times": ["a search for a fragment's poses with the learned potential PET-MAD (88 atoms): 397 s on 16 vCPUs (AMD EPYC).", "a search for a step's saddles with the learned potential PET-MAD (88 atoms): 425 s on 16 vCPUs (AMD EPYC).", "rev-vdW-DF2 search for a saddle and its ends in our DFT code, with the learned potential PET-MAD choosing the steps, 2 runs (88 atoms): 248 to 385 s each on 16 vCPUs (AMD EPYC).", "rev-vdW-DF2 relaxation of a slab in our DFT code (84 atoms): 53 s on 16 vCPUs (Intel Xeon).", "rev-vdW-DF2 single point on a slab in our DFT code, with a search for lower electronic states, 3 runs (84 to 88 atoms): 25 to 516 s each on 16 vCPUs (AMD EPYC, Intel Xeon).", "r²SCAN+rVV10 single point on a slab in our DFT code, with a search for lower electronic states, 2 runs (84 to 88 atoms): 214 to 386 s each on 16 vCPUs (Intel Xeon).", "optB88-vdW single point on a slab in our DFT code, with a search for lower electronic states, 2 runs (84 to 88 atoms): 37 to 90 s each on 16 vCPUs (AMD EPYC, Intel Xeon).", "RPBE single point on a slab in our DFT code, with a search for lower electronic states, 2 runs (84 to 88 atoms): 28 to 58 s each on 16 vCPUs (AMD EPYC, Intel Xeon).", "searches for saddles and their ends with a learned potential, and not DFT (88 atoms): 9 s on one shared H100.", "rev-vdW-DF2 force constants of an adsorbate by finite differences in our DFT code (88 atoms): 629 s on 16 vCPUs (Intel Xeon)."]}